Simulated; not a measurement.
{"formula": "Ge", "crystal": "Ge", "space_group": "Fd-3m", "property": "how much a point defect lowers the lattice thermal conductivity", "of": {"defect": "Si between the atoms", "charge": 2, "unpaired_electrons": 0, "masses_amu": {"Si": 28.1}, "1e20_per_cm3_as_percent_of_the_atoms": 0.23}, "series": ["Defects between the atoms in Ge, at a charge of +2, as scatterers of heat", "Si between the atoms in Ge, at each charge, as a scatterer of heat", "Si between the atoms in different crystals, at a charge of +2, as a scatterer of heat"], "method": {"programs": "VASP 6.6.1 for the forces, phono3py 4.13 for three-phonon scattering and the Boltzmann equation, FourPhonon 1.3 for four-phonon scattering, and our own scripts for the sum over the three lowest branches, isotope scattering (by Tamura's formula), relaxations, force constants and T-matrix", "steps": ["The defect's spin and starting structure were taken from a separate search of ours in VASP, among several structures. ", "It was relaxed in r²SCAN in supercells of 64 and 216 sites, and from r²SCAN's structure in HSE06 and in PBEsol in 64, each at that method's own lattice constants, in a uniform background charge. Since one k-point can distort a defect in the small supercell, r²SCAN relaxed it there with 4 symmetric ones, and the force that one alone then leaves was taken out of the other two methods' relaxations. Its distances and stretching constants are given for the large supercell in r²SCAN, and for the small one in the other two.", "In each of those, force constants were calculated for the guest and its first neighbours, and for any far-moved or spin-bearing atoms and their neighbours, by moves of ±0.02 Å, with symmetry used for equivalent atoms. HSE06 and PBEsol take the change from the small supercell to the large one from r²SCAN. Further out, to about 11 Å, the change in the force constants comes from the defect's strain and the pure crystal's third-order constants.", "Each phonon's rate of scattering is the T-matrix's, which holds to all orders for one defect in an endless crystal (after Mingo and others, 2010). It's averaged over the defect's orientations, multiplied by the concentration, and added to the phonon's other rates. A rate that is given for a frequency is a weighted mean over the phonons within about 12% of it, each scaled to it as the fourth power (or within about 20% and as the square, for the pure crystal's). So near a sharp resonance it can be far from the rate at that very frequency. Mass and bonds interfere, so their separate parts don't add up to the whole. A resonance here is a frequency at which one scattering channel's phase shift rises through an odd multiple of π/2, where that channel scatters as strongly as it can. It may be sharp or very broad, and is counted only if the shift goes on by at least 0.1π before it falls back. The shifts are found with the crystal's spectrum smoothed over about 0.2% of its highest frequency, so a resonance that needs a sharper feature of that spectrum, such as a flat band's edge, isn't counted. In 200 tests on coarser grids of frequencies and wavevectors, 96% gave the same result within 3%. In the others the lowest resonance moved by up to 60%, or was found on only one grid.", "The pure crystal was relaxed in each method, at 0 K and with no thermal expansion. HSE06's was relaxed in r²SCAN with the hybrid's change in the forces and stress added, as found in a supercell of 64 atoms.", "Its harmonic force constants come from moving each atom by ±0.02 Å, in r²SCAN in a supercell of 216 atoms. HSE06's and PBEsol's are those, plus the method's own difference from r²SCAN in 64 atoms. Each supercell has one k-point, away from Γ, and a cutoff of 420 eV. The host's Ge has its d shell in the PAW core.", "Its third- and fourth-order constants were fitted to the forces in small, randomly shaken supercells, in r²SCAN and in PBEsol. HSE06 has no fit of its own. It takes r²SCAN's, with the third order multiplied by 1.01, the ratio of the two methods' cubic forces in one shaken supercell.", "The conductivity is the lattice's alone, with three-phonon, four-phonon and natural isotope scattering, and is a mean over directions unless one is named. Relaxation times were summed over a mesh of 29,791 wavevectors, except in the three lowest branches, which our own script summed over 6,000 distinct ones that crowd towards Γ. There the three- and four-phonon rates are interpolated, with the three-phonon ones near Γ calculated on meshes two and four times as fine. For longer waves than were calculated, both are taken to fall as the square of the frequency. What the full solution of the Boltzmann equation adds to the relaxation times' result was taken from a mesh of 9,261 wavevectors, and the tunnelling between branches was added."], "known_error": "This method missed our pass mark against measurements at 300 K. For 11 impurities that give few free carriers, r²SCAN's added thermal resistivity is typically off by a factor of 1.6, either way, where the mark was 1.5. The worst three are off by 2.5 to 3, and the conductivity itself typically by 22%. Of 21 pairs of their samples that differ clearly, 15 are in the right order. A twelfth impurity gave no result. No interstitial is in that check. It's much worse for dopants that give free carriers. For five in Si, 3C-SiC and GaN, the measured added resistivity is typically four times r²SCAN's, and can be far more, probably because the carriers' own scattering is left out. So these values aren't those of a crystal with that many free carriers. The change in the force constants is cut off beyond the nearest atoms, in every method alike. Against r²SCAN's own forces for a frozen sound wave, on ten dopants, that put the bonds' part of the scattering off by about 10% in the middle of the acoustic band, and by a typical factor of 1.5 (2.7 at worst) at the lowest frequencies tested, either way. Against published calculations of 12 defects, r²SCAN's added resistivity is within 40% for nine. For three shallow dopants it's about two to four times smaller than theirs, which we haven't explained."}, "structure": {"host": {"sites_in_r²SCAN": [["Ge", "8a", 0.125, 0.125, 0.125]], "origin_choice": 2, "starting_structure": "a measured one from the Crystallography Open Database"}, "the_guest's_place_in_r²SCAN_as_fractions_of_the_cell": [0.875, 0.374, 0.874], "nearby_atoms_in_r²SCAN_in_Å_from_the_guest_with_x_along_a_and_y_in_the_plane_of_a_and_b": [["Si", 0.0, 0.0, 0.0], ["Ge", 1.48, -1.48, 1.49], ["Ge", 1.48, 1.49, -1.48], ["Ge", -1.49, -1.48, -1.48], ["Ge", -1.49, 1.49, 1.49], ["Ge", 2.91, 0.0, 0.0], ["Ge", 0.0, -2.91, 0.0], ["Ge", 0.0, 0.0, -2.91], ["Ge", 0.0, 0.01, 2.92], ["Ge", 0.0, 2.92, 0.01], ["Ge", -2.92, 0.01, 0.01]]}, "notes": {"on all the methods": ["These values are for this defect alone, spread at random, with no clusters or precipitates. The higher concentrations may be far more than the crystal can dissolve.", "A charged defect comes with free carriers or with other defects that balance its charge, and their own scattering is left out, as is any heat that carriers conduct. For a shallow dopant, the free carriers can scatter more than the dopant does.", "Spin–orbit coupling is left out.", "In r²SCAN, the added resistivity at 1e20 per cm³ changes by 2% without the finest mesh of wavevectors, by relaxation times.", "In the small supercell, one k-point leaves a force of up to 0.19 eV/Å in r²SCAN on the structure that was relaxed with several. So the defect feels its periodic images strongly there, and the other methods' differences from r²SCAN are less sure.", "The pure crystal's band gap closes, or nearly so, at Γ in PBEsol. The supercells' k-points avoid Γ, and have a gap.", "The pure crystal's own force constants and scattering rates were calculated once beforehand, in 178 core-hours, which the runs below leave out.", "VASP prints its BRMIX warning once in a charged cell's first, rough run, since that starts from neutral atoms' density. That one is harmless."]}, "run_times": ["r²SCAN relaxation in VASP, 2 runs (65 to 217 atoms): 330 to 576 s each on 32 vCPUs (AMD EPYC).", "r²SCAN relaxation in VASP (65 atoms): 56 s on 16 vCPUs (Intel Xeon).", "r²SCAN force constants in VASP (65 atoms): 814 s on 16 vCPUs (AMD EPYC).", "the change in the force constants, and the supercell's stability, 4 runs: 2 s each on 4 vCPUs (AMD EPYC, Intel Xeon).", "r²SCAN force constants in VASP, 3 runs (217 atoms): 1,047 to 1,609 s each on 32 vCPUs (AMD EPYC).", "the T-matrix, and the Boltzmann equation in phono3py, 3 runs: 360 to 448 s each on 16 vCPUs (AMD EPYC).", "the scattering's phase shifts, for any resonances, 3 runs: 87 to 97 s each on 16 vCPUs (AMD EPYC).", "HSE06 relaxation in VASP (65 atoms): 447 s on 16 vCPUs (AMD EPYC).", "HSE06 force constants in VASP (65 atoms): 1,752 s on 16 vCPUs (AMD EPYC).", "PBEsol relaxation in VASP (65 atoms): 111 s on 16 vCPUs (AMD EPYC).", "PBEsol force constants in VASP (65 atoms): 247 s on 16 vCPUs (AMD EPYC)."]}